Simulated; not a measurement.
{"formula": "Rh2In3", "space_group": "Immm", "property": "Bader charges", "method": {"name": "r²SCAN, with Bader's analysis of the density", "program": "our DFT code", "known_error": "In our tests on over 100 crystals, our DFT code's and VASP's mean charges of an element differed by 0.01 e in the median, and by about 0.3 e at most, in perchlorates, where our DFT code's match a calculation with all the electrons."}, "notes": ["A Bader charge is not an oxidation state: in a salt it's usually smaller, and in an alloy it also counts how the atoms share the space.", "Our own script averages the atoms' charges, and gives any maximum of the density on a bond between two like atoms of a non-metal or metalloid to those atoms.", "Electrons between the atoms, as in an electride, count as an atom's unless the density has a maximum there."], "caution": "The crystal's structure or ground state is in some doubt; see the notes after the results.", "structure": {"cell": {"a": 4.212, "b": 5.828, "c": 7.633}, "sites": [["Rh", "4g", 0, 0.2689, 0], ["In", "2b", 0, 0.5, 0.5], ["In", "4i", 0, 0, 0.3054]], "relaxed_in": "r²SCAN", "starting_structure": "a calculated one from the Alexandria database"}, "values": {"mean_charges_e": {"Rh": -0.81, "In": 0.54}, "mean_basin_volumes_Å3": {"Rh": 19.8, "In": 18.0}}, "ground_state": {"method": "r²SCAN", "program": "our DFT code", "energy_above_hull_meV_per_atom": 96, "magnetic_order": "none"}, "notes_on_the_results": {"notes": ["The remaining notes are on the crystal's structure and ground state.", "Another structure of this formula, one from Alexandria in space group P-3m1, lies 77 meV per atom below the crystal."]}, "run_times": {"this_property": ["Our DFT code, r²SCAN single point with Bader charges (5 atoms, 1,152 k-points): 36 s on 4 vCPUs (Intel Xeon)."]}}